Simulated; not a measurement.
{"formula": "LiPt2Al", "space_group": "I4/mmm", "property": "orbital make-up of the electronic states", "method": {"name": "r²SCAN, with Löwdin's projections of the states", "program": "our DFT code", "known_error": "In our tests on 61 crystals, our DFT code and VASP agreed within 0.05 eV on a centre and 1 point on a share nine times in ten, but another choice of orbitals often changes a share by 10 to 60% of itself, and typically moves a centre by 0.1 eV, or by 0.3 for an early metal's d and 0.7 for a metal's p."}, "notes": ["Our DFT code projects the states on free atoms' orbitals, made orthogonal by Löwdin's method, and our own script averages over energy, so counts and shares are approximate.", "A shell's centre is the mean energy of the middle 80% of its filled states, over all its element's atoms, and its marks are the means around their 10% and 90% points. Its count includes its share of the bonds, so a formally empty shell has one too.", "Energies are from the Fermi level, and states are counted down to −12 eV, or −17 for Al 3p. A shell may have gaps between its marks, so its centre is a mean and needn't be a level. Weight in a distant band can pull a mark far out, and the centre too.", "Densities of states are of both spins, and are converged to about 5%, except beside narrow peaks and in dips. Those at the Fermi level are averaged over about 0.1 eV, so beside a steep edge they take in its tail.", "The rest of the states lies in shells that aren't named, such as most elements' outer s, or in no orbital, as between the atoms. Most metals' empty p shells aren't projected on, so their neighbours' counts and shares take in part of that weight.", "These states are calculated without spin–orbit coupling, which would split Pt 5d."], "structure": {"cell": {"a": 4.074, "c": 6.427}, "sites": [["Li", "2a", 0, 0, 0], ["Pt", "4d", 0, 0.5, 0.25], ["Al", "2b", 0, 0, 0.5]], "relaxed_in": "r²SCAN", "starting_structure": "a calculated one from the Open Quantum Materials Database"}, "values": {"filled_shells": {"Pt 5d": {"electrons_per_atom": 9.1, "centre_eV": -3.74, "lower_mark_eV": -5.7, "upper_mark_eV": -1.9}, "Al 3p": {"electrons_per_atom": 2.3, "centre_eV": -4.34, "lower_mark_eV": -7.1, "upper_mark_eV": -1.0}}, "states_at_the_fermi_level_per_eV_per_atom": 0.17, "mean_states_per_eV_per_atom_in_ranges_from_the_fermi_level": {"−1.5 to 0 eV": 0.26, "−0.3 to 0 eV": 0.18, "0 to 0.3 eV": 0.17, "0 to 1.5 eV": 0.26}, "shares_at_the_fermi_level_percent": {"Pt 5d": 37, "Al 3p": 33, "the rest": 30}, "states_at_the_fermi_level_per_eV_per_atom_of_its_element": {"Pt 5d": 0.12, "Al 3p": 0.22}}, "ground_state": {"method": "r²SCAN", "program": "our DFT code", "energy_above_hull_meV_per_atom": 0, "magnetic_order": "none"}, "notes_on_the_results": {"notes": ["Within 1.5 eV of the Fermi level the density of states, per eV and atom and averaged over about 0.1 eV, is highest (0.42) at +0.95 eV. Within 1.5 eV of the Fermi level it is lowest (0.17) at the Fermi level."]}, "run_times": {"this_property": ["Our DFT code, r²SCAN single point with density of states (4 atoms, 11×11×11 k-mesh, 20×20×20 k-mesh for the density of states): 56 s on 4 vCPUs (Intel Xeon)."]}}